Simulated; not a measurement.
{"subject": "Diffusion of H along the Σ5 (001) twist boundary of Al (fcc)", "series": ["Solutes and the host's own atoms diffusing along the Σ5 (001) twist boundary of Al (fcc), in which the moving element changes", "Diffusion of H along grain boundaries of Al (fcc), in which the boundary changes", "Diffusion of H along the Σ5 (001) twist boundary of metals, in which the host changes"], "method": "Plane-wave PAW r²SCAN, at a cutoff of 510 eV, with no spin–orbit coupling, zero-point energy, tunnelling or entropy. The periodic cell has 150 sites and one defect, 8.9 Å from its images. Its size is fixed, as are the atoms at its second boundary, 16.3 Å away on one side and 14.2 Å on the other side. The perfect crystal's cell has 108 sites, and meshes that are about as dense. A learned potential proposed the defect's forms and the hops between them, some of several atoms at once, within about 4.5 Å of the boundary. An optimiser of ours then relaxed on r²SCAN's forces the forms that might be lowest, and the forms and saddles of the lowest routes, aiming at 0.03 eV/Å, on 5 k-points and with a Gaussian smearing of 0.25 eV. Those runs had no spin. Hops in which atoms pass from site to site in a ring round the cell were left out. Each relaxed hop was traced from end to end, in steps that move no atom by more than about 0.7 Å, so a short one may have no points but its ends and its top. No frequencies were calculated. Each energy is a single point on 24 k-points, with a search for lower electronic states, extrapolated from a smearing of 0.15 eV. There the program solves a few k-points and interpolates to the rest, and the search's trials take a coarser mesh. The other methods are such single points on r²SCAN's deciding structures, on 24 k-points, scaled to their own volume of Al: PBEsol (480 eV, lengths × 1.0048) and RPBE (480 eV, lengths × 1.0177). Lengths, charges and moments are r²SCAN's. A route is a chain of hops that carries H on without end, at least partly along the named direction, and its migration barrier is its highest point over that defect's lowest form. Each activation energy counts from the lowest state in its own cell, so where the boundary binds the mover it can have a higher one than the crystal and still carry more. An activation energy adds the cost of forming that defect from the lowest state of H in the same cell, with the host's atoms taken from or given to the perfect crystal. H was made to travel only as an interstitial.", "known_errors": "In random cases without a gap, a second search, twice as hard and on another potential, changed the easiest direction's value by 0.03 eV on average (2% of the mean value), and by over 0.1 eV in 4 of 32, and the other direction's by 0.02 eV on average (1% of the mean value), and by over 0.1 eV in 3 of 32. In tests, mostly of metals' grain boundaries, a new search in a cell of about twice the area changed the easiest direction's value by 0.15 eV on average (8% of the mean value), and by over 0.1 eV in 7 of 12, and the other direction's by 0.13 eV on average (6% of the mean value), and by over 0.1 eV in 3 of 11. One ordered boundary or interface at 0 K isn't a real one, which is more disordered and has many routes.", "lab_check": "This sort missed its lab check, of activation energies in metals. Differences between guests in one metal were off by 0.41 eV, or 148% of their measured size. Differences between metals' self-diffusion were off by 0.50 eV, or 54% of their measured size. Most guests' measurements are of the triple product, which includes segregation, and were compared with the route's top over the guest in the perfect crystal. The median of three of our higher-energy boundaries stood for a polycrystal. Each was taken in its easiest direction, though a real polycrystal needs the harder ones too.", "clean_boundary": {"method": "r²SCAN", "crystal": "fcc", "sigma": 5, "disorientation_deg": 36.87, "energy_J_m2": 0.483, "excess_volume_A": 0.28, "work_of_separation_J_m2": 1.65, "roomiest_hole_radius_A": 2.11, "roomiest_hole_radius_in_the_bulk_A": 2.0, "repeat_in_coincidence_cells": 1, "found_by": "A search of 1,815 trials on interatomic potentials, ranked by the learned PET-MAD, varied the grains' slide, the boundary's number of atoms and its repeat, at the crystal's composition. r²SCAN relaxed the lowest candidates, and this is the lowest of those that ended soundly, or the simplest that ties with it."}, "in_the_perfect_crystal": [{"defect": "H on a site", "searched": {"PET-MAD": {"starts": 5, "forms": 1}, "r²SCAN": {"forms": 1}}, "forms": [{"form": "A", "H": {"neighbours_A": {"Al": [1.84, 1.84, 1.84]}, "next_atom_beyond_those_A": 3.19, "Voronoi_volume_A3": 13.8, "from_the_nearest_Al_site_A": 1.54}, "over_the_lowest_form_eV": {"r²SCAN": 0.0}}], "lowest_form_over_the_lowest_state_of_H_here_eV": {"r²SCAN": 0.32, "PBEsol": 0.42, "RPBE": 0.3}}, {"defect": "H as an interstitial", "searched": {"PET-MAD": {"starts": 23, "forms": 2, "paths": 7}, "r²SCAN": {"forms": 2, "paths": 2, "further_tops_looked_at": 1}}, "forms": [{"form": "A", "H": {"neighbours_A": {"Al": [1.84, 1.85, 1.85, 1.85]}, "next_atom_beyond_those_A": 3.3, "Voronoi_volume_A3": 9.8}, "over_the_lowest_form_eV": {"r²SCAN": 0.0}}], "lowest_form_over_the_lowest_state_of_H_here_eV": {"r²SCAN": 0.0, "PBEsol": 0.0, "RPBE": 0.0}, "main_hops": [{"hop": 1, "between_forms": ["A", "A"], "atoms_that_move_A": [["H", 1.99]], "H_at_the_top": {"neighbours_A": {"Al": [1.78, 1.78, 1.78]}, "next_atom_beyond_those_A": 2.59, "Voronoi_volume_A3": 9.3}, "top_over_its_two_ends_eV": {"r²SCAN": [0.21, 0.21]}, "top_over_the_lowest_form_eV": {"r²SCAN": 0.21}}], "lowest_route_in_any_direction": {"hops_in_a_repeat": 2, "repeat_A": 2.83, "highest_hop": 1, "migration_barrier_eV": {"r²SCAN": 0.21, "PBEsol": 0.17, "RPBE": 0.18}}}], "at_the_boundary": [{"defect": "H on a site", "searched": {"PET-MAD": {"starts": 36, "forms": 20}, "r²SCAN": {"forms": 8}}, "forms": [{"form": "A", "H": {"height_A": 0.08, "neighbours_A": {"Al": [1.76, 1.79]}, "next_atom_beyond_those_A": 2.47, "Voronoi_volume_A3": 15.1, "from_the_nearest_Al_site_A": 1.3}, "over_the_lowest_form_eV": {"r²SCAN": 0.0}}, {"form": "B", "H": {"height_A": 0.05, "neighbours_A": {"Al": [1.8, 1.89, 1.92]}, "next_atom_beyond_those_A": 3.12, "Voronoi_volume_A3": 14.5, "from_the_nearest_Al_site_A": 1.76}, "over_the_lowest_form_eV": {"r²SCAN": 0.01}}], "lowest_form_over_the_lowest_state_of_H_here_eV": {"r²SCAN": 0.36, "PBEsol": 0.44, "RPBE": 0.32}}, {"defect": "H as an interstitial", "searched": {"PET-MAD": {"starts": 138, "forms": 84, "paths": 770}, "r²SCAN": {"forms": 11, "paths": 8, "further_tops_looked_at": 73}}, "forms": [{"form": "A", "H": {"height_A": 0.01, "neighbours_A": {"Al": [1.91, 1.91, 1.92, 1.93]}, "next_atom_beyond_those_A": 3.28, "Voronoi_volume_A3": 11.5}, "over_the_lowest_form_eV": {"r²SCAN": 0.0}}, {"form": "B", "H": {"height_A": 0.0, "neighbours_A": {"Al": [1.91, 1.92, 1.92, 1.93]}, "next_atom_beyond_those_A": 3.28, "Voronoi_volume_A3": 11.5}, "over_the_lowest_form_eV": {"r²SCAN": 0.01}}, {"form": "C", "H": {"height_A": 0.05, "neighbours_A": {"Al": [1.82, 1.86, 1.93, 2.18]}, "next_atom_beyond_those_A": 2.86, "Voronoi_volume_A3": 10.8}, "over_the_lowest_form_eV": {"r²SCAN": 0.2}}, {"form": "D", "H": {"height_A": 0.08, "neighbours_A": {"Al": [1.82, 1.85, 1.98, 2.13]}, "next_atom_beyond_those_A": 2.92, "Voronoi_volume_A3": 10.9}, "over_the_lowest_form_eV": {"r²SCAN": 0.2}}, {"form": "E", "H": {"height_A": 0.29, "neighbours_A": {"Al": [1.77, 1.79, 1.8]}, "next_atom_beyond_those_A": 2.8, "Voronoi_volume_A3": 11.5}, "over_the_lowest_form_eV": {"r²SCAN": 0.21}}, {"form": "F", "H": {"height_A": 0.28, "neighbours_A": {"Al": [1.77, 1.8, 1.8]}, "next_atom_beyond_those_A": 2.76, "Voronoi_volume_A3": 11.4}, "over_the_lowest_form_eV": {"r²SCAN": 0.21}}, {"form": "G", "H": {"height_A": 0.34, "neighbours_A": {"Al": [1.77, 1.8, 1.8]}, "next_atom_beyond_those_A": 2.8, "Voronoi_volume_A3": 11.4}, "over_the_lowest_form_eV": {"r²SCAN": 0.22}}], "lowest_form_over_the_lowest_state_of_H_here_eV": {"r²SCAN": 0.0, "PBEsol": 0.0, "RPBE": 0.0}, "main_hops": [{"hop": 1, "between_forms": ["E", "F"], "atoms_that_move_A": [["H", 1.97]], "H_at_the_top": {"height_A": 0.08, "neighbours_A": {"Al": [1.8, 1.85, 2.16, 2.17]}, "next_atom_beyond_those_A": 2.65, "Voronoi_volume_A3": 10.9}, "top_over_its_two_ends_eV": {"r²SCAN": [0.05, 0.05]}, "top_over_the_lowest_form_eV": {"r²SCAN": 0.26}}, {"hop": 2, "between_forms": ["B", "F"], "atoms_that_move_A": [["H", 1.83]], "H_at_the_top": {"height_A": 0.35, "neighbours_A": {"Al": [1.8, 1.81, 2.15, 2.28]}, "next_atom_beyond_those_A": 2.71, "Voronoi_volume_A3": 10.5}, "top_over_its_two_ends_eV": {"r²SCAN": [0.26, 0.05]}, "top_over_the_lowest_form_eV": {"r²SCAN": 0.27}}, {"hop": 3, "between_forms": ["E", "G"], "atoms_that_move_A": [["H", 2.14]], "H_at_the_top": {"height_A": 0.05, "neighbours_A": {"Al": [1.8, 1.83, 2.14, 2.18]}, "next_atom_beyond_those_A": 2.67, "Voronoi_volume_A3": 10.9}, "top_over_its_two_ends_eV": {"r²SCAN": [0.06, 0.05]}, "top_over_the_lowest_form_eV": {"r²SCAN": 0.27}}, {"hop": 4, "between_forms": ["E", "A"], "atoms_that_move_A": [["H", 1.85]], "H_at_the_top": {"height_A": 0.34, "neighbours_A": {"Al": [1.79, 1.81]}, "next_atom_beyond_those_A": 2.19, "Voronoi_volume_A3": 10.5}, "top_over_its_two_ends_eV": {"r²SCAN": [0.06, 0.27]}, "top_over_the_lowest_form_eV": {"r²SCAN": 0.27}}, {"hop": 5, "between_forms": ["D", "A"], "atoms_that_move_A": [["H", 2.48]], "H_at_the_top": {"height_A": 0.36, "neighbours_A": {"Al": [1.81, 1.81]}, "next_atom_beyond_those_A": 2.17, "Voronoi_volume_A3": 10.5}, "top_over_its_two_ends_eV": {"r²SCAN": [0.07, 0.27]}, "top_over_the_lowest_form_eV": {"r²SCAN": 0.27}}, {"hop": 6, "between_forms": ["B", "G"], "atoms_that_move_A": [["H", 1.75]], "H_at_the_top": {"height_A": 0.36, "neighbours_A": {"Al": [1.79, 1.81]}, "next_atom_beyond_those_A": 2.16, "Voronoi_volume_A3": 10.5}, "top_over_its_two_ends_eV": {"r²SCAN": [0.26, 0.06]}, "top_over_the_lowest_form_eV": {"r²SCAN": 0.27}}, {"hop": 7, "between_forms": ["D", "C"], "atoms_that_move_A": [["H", 1.88]], "H_at_the_top": {"height_A": 0.11, "neighbours_A": {"Al": [1.8, 1.83]}, "next_atom_beyond_those_A": 2.21, "Voronoi_volume_A3": 10.8}, "top_over_its_two_ends_eV": {"r²SCAN": [0.09, 0.09]}, "top_over_the_lowest_form_eV": {"r²SCAN": 0.28}}], "lowest_route_along_[310]": {"hops_in_a_repeat": 6, "repeat_A": {"[310]": 6.32, "[-130]": 0.0}, "highest_hop": 7, "migration_barrier_eV": {"r²SCAN": 0.28, "PBEsol": 0.2, "RPBE": 0.21}}, "lowest_route_along_[-130]": {"hops_in_a_repeat": 4, "repeat_A": {"[310]": 0.0, "[-130]": 6.32}, "highest_hop": 6, "migration_barrier_eV": {"r²SCAN": 0.27, "PBEsol": 0.2, "RPBE": 0.21}}}], "result": {"in the perfect crystal": {"carried_in_r²SCAN_by": "H as an interstitial", "activation_energy_eV": {"r²SCAN": 0.21, "PBEsol": 0.17, "RPBE": 0.18}}, "along [310]": {"carried_in_r²SCAN_by": "H as an interstitial", "activation_energy_eV": {"r²SCAN": 0.28, "PBEsol": 0.2, "RPBE": 0.21}}, "along [-130]": {"carried_in_r²SCAN_by": "H as an interstitial", "activation_energy_eV": {"r²SCAN": 0.27, "PBEsol": 0.2, "RPBE": 0.21}}, "segregation_energy_eV_negative_if_bound": {"r²SCAN": -0.35, "PBEsol": -0.27, "RPBE": -0.26}, "easiest_top_over_the_lowest_state_in_the_perfect_crystal_eV": {"r²SCAN": -0.07, "PBEsol": -0.08, "RPBE": -0.05}, "easiest_direction_less_the_perfect_crystal_eV": {"r²SCAN": 0.06, "PBEsol": 0.02, "RPBE": 0.03}, "agreement": "In r²SCAN the activation energy is higher along the boundary. In PBEsol and RPBE the difference is within 0.05 eV of zero. They span 0.04 eV, or 67% of the largest.", "with_the_segregation_energy_counted": {"about": "That difference plus the segregation energy is the change in the activation energy of the flux of H, while it's dilute and in equilibrium with the perfect crystal. A strongly bound one soon fills its sites, and then gains less.", "easiest_direction_less_the_perfect_crystal_eV": {"r²SCAN": -0.28, "PBEsol": -0.25, "RPBE": -0.22}, "agreement": "The methods agree on the sign. In r²SCAN, PBEsol and RPBE that flux has a lower activation energy along the boundary. They span 0.06 eV, or 21% of the largest."}, "log10_rates": {"about": "The common logarithm of (kT/h) exp(−E/kT), per second, with that activation energy as E. The prefactor is assumed, and entropies and correlation are left out, so it may be off by a few powers of ten.", "at_100_C": {"easiest direction": {"r²SCAN": 9.2, "PBEsol": 10.2, "RPBE": 10.1, "spread": 1.0}, "perfect crystal": {"r²SCAN": 10.1, "PBEsol": 10.6, "RPBE": 10.5, "spread": 0.5}}, "at_400_C": {"easiest direction": {"r²SCAN": 11.1, "PBEsol": 11.6, "RPBE": 11.6, "spread": 0.5}, "perfect crystal": {"r²SCAN": 11.6, "PBEsol": 11.9, "RPBE": 11.8, "spread": 0.3}}}}, "structures": {"of": "H as an interstitial, at the boundary, relaxed in r²SCAN", "cell_A": [[6.3161, 6.3161, 0.0], [-6.3161, 6.3161, 0.0], [0.5753, -1.768, 30.5268]], "boundary_at_z_A": 15.26, "symbols": "Al Al Al Al Al Al Al Al Al Al Al Al Al Al Al Al Al Al Al Al Al Al Al Al Al Al Al Al Al Al Al Al Al Al Al Al Al Al Al Al Al Al Al Al Al Al Al Al Al Al Al Al Al Al Al Al Al Al Al Al Al Al Al Al Al Al Al Al Al Al Al Al Al Al Al Al Al Al Al Al Al Al Al Al Al Al Al Al Al Al Al Al Al Al Al Al Al Al Al Al Al Al Al Al Al Al Al Al Al Al Al Al Al Al Al Al Al Al Al Al Al Al Al Al Al Al Al Al Al Al Al Al Al Al Al Al Al Al Al Al Al Al Al Al Al Al Al Al Al Al H", "lowest_form_A": [[0.3, 0.97, 0.21], [5.33, 3.44, 0.22], [4.14, 6.01, 0.22], [2.87, 2.16, 0.22], [6.62, 2.32, 28.31], [2.77, 1.04, 28.31], [1.58, -1.52, 28.32], [4.05, 3.51, 28.32], [5.33, -0.23, 28.62], [2.16, 2.95, 30.45], [0.3, 7.29, 0.21], [5.33, 9.76, 0.22], [4.14, 12.32, 0.22], [2.87, 8.47, 0.22], [6.62, 8.64, 28.31], [2.77, 7.36, 28.31], [1.58, 4.8, 28.32], [4.05, 9.82, 28.32], [5.33, 6.08, 28.62], [2.16, 9.26, 30.45], [0.95, 2.86, 2.13], [6.03, 5.36, 2.12], [2.2, 0.28, 2.13], [3.45, 4.1, 2.13], [4.74, 1.57, 2.21], [2.83, 2.2, 4.14], [5.36, 3.48, 4.14], [4.11, 5.99, 4.14], [0.32, 0.95, 4.14], [1.58, 4.73, 4.14], [4.73, 1.58, 6.13], [3.47, 4.1, 6.14], [0.94, 2.84, 6.14], [2.21, 0.32, 6.14], [6.0, 5.37, 6.14], [5.37, 3.48, 8.13], [4.1, -0.31, 8.12], [2.84, 2.22, 8.13], [0.31, 0.95, 8.13], [1.58, 4.74, 8.13], [4.73, 1.59, 10.13], [5.99, 5.37, 10.13], [2.2, 0.33, 10.13], [0.95, 2.84, 10.13], [3.48, 4.12, 10.13], [1.57, 4.76, 12.05], [2.86, 2.22, 12.15], [4.11, -0.28, 12.12], [5.36, 3.46, 12.15], [0.29, 0.97, 12.15], [3.44, 4.16, 14.05], [2.21, 0.28, 14.03], [0.94, 2.92, 14.03], [6.02, 5.35, 14.06], [4.74, 1.6, 14.36], [1.56, 4.78, 16.18], [2.89, 0.99, 16.5], [5.34, -0.26, 16.49], [4.13, 3.49, 16.48], [6.6, 2.22, 16.49], [3.44, -0.91, 18.42], [0.94, 0.35, 18.39], [2.19, 2.91, 18.38], [6.01, 4.17, 18.39], [4.73, 1.63, 18.48], [5.35, -0.27, 20.42], [4.09, 3.54, 20.4], [6.62, 2.27, 20.41], [2.81, 1.01, 20.4], [1.56, 4.79, 20.4], [4.71, 1.64, 22.4], [3.45, -0.88, 22.4], [5.98, 4.16, 22.4], [0.92, 0.38, 22.4], [2.19, 2.9, 22.41], [5.34, -0.25, 24.4], [4.09, 3.54, 24.4], [2.81, 1.0, 24.4], [6.59, 2.28, 24.4], [1.56, 4.81, 24.4], [2.18, 2.91, 26.33], [0.89, 0.38, 26.41], [4.71, 1.62, 26.41], [5.96, 4.2, 26.41], [3.47, -0.87, 26.41], [0.95, 9.18, 2.13], [6.03, 11.67, 2.12], [2.2, 6.6, 2.13], [3.45, 10.42, 2.13], [4.74, 7.89, 2.21], [2.83, 8.52, 4.14], [5.36, 9.8, 4.14], [4.11, 12.31, 4.14], [0.32, 7.27, 4.14], [1.58, 11.05, 4.14], [4.74, 7.9, 6.14], [3.47, 10.42, 6.14], [0.94, 9.16, 6.14], [2.21, 6.63, 6.14], [6.0, 11.69, 6.14], [5.37, 9.79, 8.12], [4.1, 6.0, 8.13], [2.84, 8.53, 8.12], [0.31, 7.27, 8.12], [1.58, 11.06, 8.13], [4.74, 7.9, 10.13], [5.99, 11.69, 10.11], [2.2, 6.65, 10.12], [0.95, 9.15, 10.13], [3.48, 10.43, 10.12], [1.58, 11.05, 12.05], [2.87, 8.53, 12.13], [4.11, 6.04, 12.15], [5.35, 9.78, 12.11], [0.28, 7.28, 12.14], [3.46, 10.46, 14.04], [2.17, 6.63, 14.05], [0.98, 9.19, 14.06], [6.0, 11.68, 14.05], [4.73, 7.92, 14.36], [1.58, 11.09, 16.18], [2.84, 7.35, 16.48], [5.32, 6.07, 16.48], [4.12, 9.83, 16.49], [6.56, 8.57, 16.51], [3.43, 5.41, 18.38], [0.94, 6.66, 18.4], [2.18, 9.24, 18.4], [6.0, 10.49, 18.42], [4.71, 7.95, 18.48], [5.34, 6.05, 20.4], [4.09, 9.86, 20.42], [6.62, 8.58, 20.4], [2.81, 7.32, 20.41], [1.56, 11.11, 20.4], [4.71, 7.96, 22.4], [3.45, 5.43, 22.4], [5.98, 10.48, 22.4], [0.92, 6.7, 22.4], [2.19, 9.22, 22.41], [5.34, 6.07, 24.4], [4.09, 9.85, 24.4], [2.81, 7.32, 24.4], [6.59, 8.6, 24.4], [1.56, 11.13, 24.4], [2.18, 9.23, 26.33], [0.89, 6.7, 26.41], [4.71, 7.94, 26.41], [5.96, 10.52, 26.41], [3.47, 5.44, 26.41], [1.57, 1.61, 15.28]], "top_of_the_easiest_route_A": [[0.3, 0.97, 0.21], [5.33, 3.44, 0.22], [4.14, 6.01, 0.22], [2.87, 2.16, 0.22], [6.62, 2.32, 28.31], [2.77, 1.04, 28.31], [1.58, -1.52, 28.32], [4.05, 3.51, 28.32], [5.33, -0.23, 28.62], [2.16, 2.95, 30.45], [0.3, 7.29, 0.21], [5.33, 9.76, 0.22], [4.14, 12.32, 0.22], [2.87, 8.47, 0.22], [6.62, 8.64, 28.31], [2.77, 7.36, 28.31], [1.58, 4.8, 28.32], [4.05, 9.82, 28.32], [5.33, 6.08, 28.62], [2.16, 9.26, 30.45], [0.95, 2.86, 2.13], [6.03, 5.36, 2.13], [2.2, 0.28, 2.13], [3.45, 4.1, 2.13], [4.74, 1.57, 2.21], [2.83, 2.2, 4.14], [5.36, 3.48, 4.14], [4.11, 5.99, 4.14], [0.32, 0.95, 4.14], [1.58, 4.74, 4.14], [4.74, 1.58, 6.14], [3.47, 4.11, 6.14], [0.94, 2.85, 6.14], [2.21, 0.32, 6.14], [6.0, 5.38, 6.14], [5.37, 3.48, 8.13], [4.1, -0.3, 8.12], [2.84, 2.22, 8.13], [0.31, 0.95, 8.13], [1.58, 4.74, 8.14], [4.74, 1.6, 10.13], [5.99, 5.38, 10.13], [2.2, 0.34, 10.13], [0.95, 2.85, 10.13], [3.48, 4.12, 10.13], [1.58, 4.76, 12.06], [2.87, 2.22, 12.14], [4.12, -0.26, 12.14], [5.36, 3.47, 12.15], [0.28, 0.97, 12.15], [3.44, 4.15, 14.05], [2.17, 0.34, 14.06], [0.98, 2.89, 14.05], [6.08, 5.33, 14.03], [4.74, 1.61, 14.36], [1.57, 4.77, 16.18], [2.84, 1.02, 16.49], [5.32, -0.26, 16.48], [4.11, 3.47, 16.51], [6.59, 2.22, 16.49], [3.43, -0.9, 18.4], [0.95, 0.34, 18.42], [2.18, 2.92, 18.4], [6.01, 4.15, 18.41], [4.72, 1.62, 18.48], [5.34, -0.28, 20.4], [4.09, 3.54, 20.4], [6.62, 2.26, 20.41], [2.82, 1.01, 20.41], [1.56, 4.79, 20.41], [4.71, 1.64, 22.4], [3.45, -0.89, 22.41], [5.98, 4.16, 22.4], [0.92, 0.38, 22.41], [2.19, 2.9, 22.41], [5.34, -0.25, 24.4], [4.09, 3.53, 24.4], [2.81, 1.0, 24.4], [6.59, 2.28, 24.4], [1.56, 4.81, 24.4], [2.18, 2.91, 26.33], [0.89, 0.38, 26.41], [4.71, 1.62, 26.41], [5.96, 4.2, 26.41], [3.47, -0.88, 26.41], [0.95, 9.18, 2.13], [6.03, 11.67, 2.13], [2.2, 6.6, 2.13], [3.45, 10.42, 2.13], [4.74, 7.89, 2.21], [2.83, 8.52, 4.14], [5.36, 9.8, 4.14], [4.11, 12.31, 4.14], [0.32, 7.27, 4.14], [1.58, 11.05, 4.14], [4.74, 7.9, 6.14], [3.47, 10.42, 6.14], [0.94, 9.16, 6.14], [2.21, 6.64, 6.14], [6.0, 11.69, 6.14], [5.37, 9.8, 8.12], [4.1, 6.01, 8.12], [2.84, 8.54, 8.13], [0.31, 7.27, 8.13], [1.58, 11.06, 8.13], [4.74, 7.91, 10.13], [5.99, 11.7, 10.13], [2.21, 6.65, 10.13], [0.95, 9.16, 10.13], [3.48, 10.44, 10.12], [1.59, 11.07, 12.04], [2.87, 8.54, 12.13], [4.11, 6.04, 12.13], [5.36, 9.8, 12.14], [0.29, 7.29, 12.14], [3.44, 10.51, 14.05], [2.17, 6.64, 14.05], [0.99, 9.18, 14.06], [6.01, 11.67, 14.06], [4.7, 7.99, 14.33], [1.54, 11.1, 16.18], [2.84, 7.35, 16.48], [5.36, 6.06, 16.55], [4.12, 9.82, 16.48], [6.59, 8.51, 16.47], [3.42, 5.41, 18.39], [0.93, 6.65, 18.39], [2.18, 9.24, 18.39], [6.01, 10.47, 18.39], [4.72, 7.95, 18.48], [5.34, 6.04, 20.4], [4.09, 9.85, 20.41], [6.62, 8.58, 20.41], [2.81, 7.32, 20.4], [1.56, 11.1, 20.42], [4.71, 7.95, 22.4], [3.45, 5.42, 22.4], [5.98, 10.48, 22.4], [0.92, 6.69, 22.4], [2.19, 9.21, 22.41], [5.34, 6.06, 24.4], [4.09, 9.85, 24.4], [2.81, 7.32, 24.4], [6.59, 8.59, 24.4], [1.55, 11.12, 24.4], [2.18, 9.23, 26.33], [0.89, 6.69, 26.41], [4.71, 7.94, 26.41], [5.96, 10.52, 26.41], [3.47, 5.44, 26.42], [4.62, 5.91, 14.9]]}, "run_times": ["search for forms and paths on the learned potential PET-MAD, 20 runs (108 to 151 atoms): 2 to 594 s each on 8 vCPUs (AMD EPYC, Intel Xeon).", "search for forms and paths on the learned potential PET-MAD (151 atoms): 8,954 s on 16 vCPUs (AMD EPYC).", "force constants on the learned potential PET-MAD, from which DFT's optimiser starts, 12 runs (150 to 151 atoms): 66 to 170 s each on 8 vCPUs (AMD EPYC, Intel Xeon).", "r²SCAN relaxations of forms, paths and saddles in the DFT code, 23 runs (150 to 151 atoms): 7 to 149 s each on one H100.", "r²SCAN single point, with a search for lower electronic states, in the DFT code, 17 runs (150 to 151 atoms): 19 to 30 s each on one H100.", "PBEsol stresses of the perfect crystal, for its lattice, in the DFT code (1 atoms): 4 s on 16 vCPUs (AMD EPYC).", "PBEsol single point, with a search for lower electronic states, in the DFT code, 9 runs (150 to 151 atoms): 16 to 25 s each on one H100.", "RPBE stresses of the perfect crystal, for its lattice, in the DFT code (1 atoms): 4 s on 16 vCPUs (AMD EPYC).", "RPBE single point, with a search for lower electronic states, in the DFT code, 9 runs (150 to 151 atoms): 16 to 24 s each on one H100.", "r²SCAN relaxations of forms, paths and saddles in the DFT code, 4 runs (108 to 109 atoms): 53 to 282 s each on 8 vCPUs (AMD EPYC).", "r²SCAN single point, with a search for lower electronic states, in the DFT code (108 atoms): 115 s on 16 vCPUs (AMD EPYC).", "PBEsol single point, with a search for lower electronic states, in the DFT code (108 atoms): 13 s on one H200.", "RPBE single point, with a search for lower electronic states, in the DFT code (108 atoms): 16 s on one H200.", "r²SCAN single point, with a search for lower electronic states, in the DFT code, 3 runs (108 to 109 atoms): 123 to 138 s each on 8 vCPUs (AMD EPYC).", "PBEsol single point, with a search for lower electronic states, in the DFT code, 3 runs (108 to 109 atoms): 55 to 62 s each on 8 vCPUs (AMD EPYC).", "RPBE single point, with a search for lower electronic states, in the DFT code, 3 runs (108 to 109 atoms): 65 to 79 s each on 8 vCPUs (AMD EPYC)."]}